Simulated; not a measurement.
{"formula": "Hf4Ti2C3S3", "space_group": "C2/c", "property": "orbital make-up of the electronic states", "method": {"name": "r²SCAN, with Löwdin's projections of the states", "program": "our DFT code", "known_error": "In our tests on 61 crystals, our DFT code and VASP agreed within 0.05 eV on a centre and 1 point on a share nine times in ten, but another choice of orbitals often changes a share by 10 to 60% of itself, and typically moves a centre by 0.1 eV, or by 0.3 for an early metal's d and 0.7 for a metal's p."}, "notes": ["Our DFT code projects the states on free atoms' orbitals, made orthogonal by Löwdin's method, and our own script averages over energy, so counts and shares are approximate.", "A shell's centre is the mean energy of the middle 80% of its filled states, over all its element's atoms, and its marks are the means around their 10% and 90% points. Its count includes its share of the bonds, so a formally empty shell has one too.", "Energies are from the Fermi level, and states are counted down to −17 eV. A shell may have gaps between its marks, so its centre is a mean and needn't be a level. Weight in a distant band can pull a mark far out, and the centre too.", "Densities of states are of both spins, and are converged to about 5%, except beside narrow peaks and in dips. Those at the Fermi level are averaged over about 0.1 eV, so beside a steep edge they take in its tail.", "The rest of the states lies in shells that aren't named, such as most elements' outer s, or in no orbital, as between the atoms. Most metals' empty p shells aren't projected on, so their neighbours' counts and shares take in part of that weight.", "These states are calculated without spin–orbit coupling, which would split Hf 5d."], "values": {"filled_shells": {"Hf 5d": {"electrons_per_atom": 3.0, "centre_eV": null, "lower_mark_eV": null, "upper_mark_eV": -0.9}, "Ti 3d": {"electrons_per_atom": 2.8, "centre_eV": -3.0, "lower_mark_eV": -7.6, "upper_mark_eV": -0.5}, "C 2p": {"electrons_per_atom": 3.4, "centre_eV": -3.9, "lower_mark_eV": -5.6, "upper_mark_eV": -3.0}, "S 3p": {"electrons_per_atom": 4.6, "centre_eV": -5.4, "lower_mark_eV": -7.2, "upper_mark_eV": -3.2}}, "states_at_the_fermi_level_per_eV_per_atom": 0.19, "mean_states_per_eV_per_atom_in_ranges_from_the_fermi_level": {"−1.5 to 0 eV": 0.27, "−0.3 to 0 eV": 0.16, "0 to 0.3 eV": 0.28, "0 to 1.5 eV": 0.46}, "shares_at_the_fermi_level_percent": {"Ti 3d": 46, "Hf 5d": 43, "C 2p": 3, "S 3p": 3, "the rest": 4}, "states_at_the_fermi_level_per_eV_per_atom_of_its_element": {"Hf 5d": 0.25, "Ti 3d": 0.53, "C 2p": 0.026, "S 3p": 0.025}}, "structure": {"cell": {"a": 9.984, "b": 5.765, "c": 12.249, "beta": 105.75}, "sites": [["Hf", "8f", 0.117, 0.0839, 0.1014], ["Hf", "8f", 0.2166, 0.0826, 0.3987], ["Ti", "8f", 0.0512, 0.4173, 0.9057], ["C", "4c", 0.25, 0.25, 0], ["C", "8f", 0.082, 0.254, 0.5], ["S", "4e", 0, 0.9045, 0.25], ["S", "8f", 0.1605, 0.4225, 0.2497]], "relaxed_in": "r²SCAN", "starting_structure": "a calculated one from the Open Quantum Materials Database"}, "ground_state": {"method": "r²SCAN", "program": "our DFT code", "energy_above_hull_meV_per_atom": 14, "magnetic_order": "none"}, "notes_on_the_results": {"notes": ["Part of Hf 5d lies far down, among the s bands, which pull its lower mark down to −11.1 eV, and can pull its centre too, which comes out at −4.38 eV, so neither is given as a value.", "Within 1.5 eV of the Fermi level the density of states, per eV and atom and averaged over about 0.1 eV, is highest (0.77) at the upper end of that range. Within 1.5 eV of the Fermi level it is lowest (0.16) at −0.15 eV."]}, "run_times": {"this_property": ["Our DFT code, r²SCAN single point with density of states (24 atoms, 147 k-points, 1,014-point k-mesh for the density of states): 87 s on 16 vCPUs (AMD EPYC)."]}}